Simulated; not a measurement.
{"formula": "Sc6Pt5In", "space_group": "Cmmm", "property": "plasma frequency and Fermi velocity", "method": {"name": "r²SCAN", "program": "The DFT code and BoltzTraP2 26.3.1", "known_error": "In our tests on 28 metals, its plasma frequencies missed the measured ones by 13% in the median and were mostly too high, most of all in the magnets Fe and FeSn, at 1.7 and 2.6 times the measured."}, "notes": ["BoltzTraP2 interpolated the bands from 1122 irreducible k-points. The sums over the Fermi surface are at 300 K, without spin–orbit coupling. The plasma frequency is Drude's, unscreened. All electrons are taken to have one mean free path λ, which isn't calculated. Correlations that make electrons heavier are left out."], "values": {"plasma_frequency_eV": 4.72, "rms_fermi_velocity_1e5_m_per_s": 5.33, "resistivity_times_mean_free_path_1e-16_ohm_m2": 12.4, "lowest_plasma_frequency_eV": 4.42, "highest_plasma_frequency_eV": 5.13, "resistivity_times_mean_free_path_along_best_axis_1e-16_ohm_m2": 10.6, "resistivity_times_mean_free_path_along_worst_axis_1e-16_ohm_m2": 14.0}, "structure": {"cell": {"a": 4.689, "b": 14.3, "c": 6.593}, "sites": [["Sc", "4k", 0, 0, 0.232], ["Sc", "8n", 0, 0.3268, 0.249], ["Pt", "2b", 0.5, 0, 0], ["Pt", "4i", 0, 0.1708, 0], ["Pt", "4j", 0, 0.1462, 0.5], ["In", "2c", 0.5, 0, 0.5]], "relaxed_in": "r²SCAN", "starting_structure": "a calculated one from the Alexandria database"}, "ground_state": {"method": "r²SCAN", "program": "dft", "energy_above_hull_meV_per_atom": 40, "magnetic_order": "none"}, "notes_on_the_results": {"notes": ["The plasma frequency is 5.13 eV along c, 4.59 along a and 4.42 along b, with a root mean square of 4.72. On their own k-mesh, these sums have 0.55 states per eV and atom at the Fermi level.", "The resistivity times λ is 10.6 × 10⁻¹⁶ Ω m² along c, 13.1 along a and 14.0 along b, with a harmonic mean of 12.4."]}, "run_times": {"this_property": ["r²SCAN single point with band energies, 8 runs (12 atoms, 192 k-points): from 14 s (bands at 171 k-points) to 26 s (bands at 561 k-points) on 16 vCPUs, summing to 2.5 min.", "BoltzTraP2, band interpolation and Boltzmann transport, 4 runs (12 atoms, 9 bands): from 5 s (70 irreducible k-points) to 11 s (1,122 irreducible k-points) on 4 vCPUs (AMD EPYC), summing to 28 s.", "Together these used 42 vCPU-minutes."]}}